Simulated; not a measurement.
{"formula": "BaSn2O3", "space_group": "Cmcm", "property": "relaxed structure and formation energy", "method": {"name": "r²SCAN", "program": "dft", "known_error": "On oxides and halides in our tests, it missed measured formation enthalpies by 0.07 eV per atom and volumes by 1% on average. Its competing phases and elements may have used one too. Put on one zero, their energies agreed within 0.13 meV per atom in nine of ten, but about one magnetic run in fifty ended in another state."}, "notes": ["A learned potential took the relaxation's first steps, and DFT finished it. No distortion of lower symmetry was looked for, except any that an order of spins or orbitals brings, so the crystal may be unstable against one.", "The values with spin–orbit coupling rest on a further run, with no atom moved. All the others leave it out.", "The hull is built from a list of measured and predicted phases of these elements, in the same method. Most of those were relaxed by a learned potential and then loosely by DFT, which in a few left the potential's cell as it was.", "A label such as O1 counts that element's sites, in the structure's order.", "The formation energy is relative to bcc Ba, grey Sn and O₂ molecules."], "values": {"formation_energy_eV_per_atom": -1.964, "energy_above_hull_meV_per_atom": 88, "cohesive_energy_eV_per_atom": 4.81, "band_gap_eV": 0.99, "gap_is_direct": false, "least_direct_gap_eV": 1.18, "density_g_per_cm3": 5.62, "volume_Å3_per_atom": 20.82, "magnetic_order": "none", "formation_energy_with_spin_orbit_eV_per_atom": -1.958, "band_gap_with_spin_orbit_eV": 0.99, "least_direct_gap_with_spin_orbit_eV": 1.18, "dimensions_of_bonding": 3, "is_polar": false, "nearest_neighbours_Å": {"Sn–O": 2.05, "Ba–O": 2.71}, "neighbours": {"Ba": "5 O (4 at 2.71 and 1 at 2.84 Å) [BaO₅ square pyramid]", "Sn": "3 O (1 at 2.05 and 2 at 2.09 Å) [distorted SnO₃ trigonal pyramid]", "O1": "2 Sn at 2.05 Å (156° apart) and 1 Ba at 2.84 Å", "O2": "2 Sn at 2.09 Å (99° apart) and 2 Ba at 2.71 Å"}, "shortest_distances_of_other_pairs_Å": {"Sn–Sn": 3.18, "Ba–Sn": 3.84}, "lowest_mixture_of_other_formulas": [{"formula": "BaSnO3", "space_group": "Pm-3m", "share_of_atoms": 0.833, "formation_energy_eV_per_atom": -2.463, "structure_is_from": "the Materials Project"}, {"formula": "Sn", "share_of_atoms": 0.167}], "energy_above_that_mixture_meV_per_atom": 88}, "structure": {"cell": {"a": 6.272, "b": 9.735, "c": 8.184}, "sites": [["Ba", "4c", 0, -0.0011, 0.25], ["Sn", "8f", 0, 0.3369, 0.5047], ["O", "4c", 0, 0.7068, 0.25], ["O", "8e", 0.2829, 0, 0]], "relaxed_in": "r²SCAN", "before_relaxation": {"source": "a calculated one from the Open Quantum Materials Database", "space_group": "Cmcm", "cell": {"a": 6.318, "b": 9.722, "c": 8.157}, "sites": [["Ba", "4c", 0, 0.0014, 0.25], ["Sn", "8f", 0, 0.3348, 0.5016], ["O", "4c", 0, 0.7146, 0.25], ["O", "8e", 0.2817, 0, 0]]}}, "notes_on_the_results": {"notes": ["Through its 5 O, Ba shares edges with 2 Ba, and corners with 10 Sn. Through its 3 O, Sn shares an edge with 1 Sn, and corners with 5 Ba and 1 Sn (Sn–O–Sn 156°).", "Another structure of this formula, one from OQMD in space group C2/c, lies 5 meV per atom below the crystal. That structure has a formation energy of −1.969 eV per atom and 20.9 Å³ per atom, and is listed with 12 atoms in its primitive cell. On its own mesh of k-points, that structure's gap is 1.4 eV in r²SCAN.", "No moments survive from a start with parallel spins.", "The band gap is indirect, from a point near k = (0, 0.67, 0) to the zone-boundary point k = (0, 1, 0). At their nearest, the two edges' k-points lie 0.22 Å⁻¹ apart. The least direct gap lies at a point near k = (0, 0.89, 0). Here k is in the reciprocal axes of the conventional cell.", "At its size, the gap in r²SCAN is typically 20 to 40% too narrow, by our tests, and can be under half the real one."]}, "run_times": {"relaxation_and_ground_state": ["The learned potential PET-MAD, first guess at the structure, which DFT may not use (12 atoms): 18 s on 4 vCPUs (Intel Xeon).", "r²SCAN single point, 3 runs (12 atoms): from 6 s (24 k-points) to 16 s (144 k-points) on 4 vCPUs (AMD EPYC), summing to 35 s.", "r²SCAN relaxation (12 atoms, 96 k-points, 7 steps): 10 s on 16 vCPUs (AMD EPYC).", "r²SCAN single point with band energies (12 atoms, 48 k-points, bands at 83 k-points): 9 s on 16 vCPUs (AMD EPYC).", "r²SCAN single point with band energies, 3 runs (12 atoms, 48 k-points): from 8 s (bands at 14 k-points) to 12 s (bands at 24 k-points) on 4 vCPUs (AMD EPYC), summing to 29 s.", "r²SCAN+SOC single point with band energies (12 atoms, 24 k-points, bands at 13 k-points): 10 s on 16 vCPUs (AMD EPYC).", "Together these used 13 vCPU-minutes."]}}